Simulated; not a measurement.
{"formula": "CaFeP4O12", "space_group": "C2/c", "property": "relaxed structure and formation energy", "method": {"name": "r²SCAN+U (U = 2.5 eV on Fe)", "program": "dft", "known_error": "On oxides and halides with a U in our tests, it missed measured formation enthalpies by 0.03 eV per atom and volumes by 1% on average. Its competing phases and elements may have used any of our builds. Put on one zero, their energies agreed within 0.13 meV per atom in nine of ten, but about one magnetic run in fifty ended in another state."}, "notes": ["The hull is built from a list of measured and predicted phases of these elements, in the same method. Most of those were relaxed by a learned potential and then loosely by DFT, which in a few left the potential's cell as it was.", "The energies of the metals with a U, and of O₂, F₂ and Cl₂, each have a shift that is fitted to measured formation enthalpies.", "A label such as P1 counts that element's sites, in the structure's order.", "The formation energy is relative to fcc Ca, Fe's fitted energy, black P (measured enthalpies usually start from red P or else from white P, which lies higher) and O₂'s fitted energy.", "Our list of phases has no other structure of this formula, so none was compared.", "The relaxed crystal is itself among the listed phases, one from the Materials Project.", "In our tests on oxides, the gap in r²SCAN with a U missed measured ones by 0.5 eV on average, and was about as often too wide as too narrow.", "r²SCAN+U can choose the wrong magnetic order, or give one to a crystal that really has none."], "caution": "Some of these results are doubtful; see the notes after them.", "structure": {"cell": {"a": 12.355, "b": 8.741, "c": 9.964, "beta": 119.43}, "sites": [["Ca", "4e", 0, 0.549, 0.25], ["Fe", "4c", 0.25, 0.25, 0], ["P", "8f", 0.0043, 0.2208, 0.472], ["P", "8f", 0.1912, 0.0021, 0.6982], ["O", "8f", 0.0402, 0.3595, 0.4198], ["O", "8f", 0.0522, 0.2392, 0.9252], ["O", "8f", 0.0871, 0.1198, 0.1756], ["O", "8f", 0.1233, 0.1119, 0.5523], ["O", "8f", 0.2098, 0.4214, 0.8209], ["O", "8f", 0.2294, 0.0854, 0.8438]], "relaxed_in": "r²SCAN+U (U = 2.5 eV on Fe)", "before_relaxation": {"source": "a calculated one from the Materials Project", "space_group": "C2/c", "cell": {"a": 12.4, "b": 8.796, "c": 10.263, "beta": 118.56}, "sites": [["Ca", "4e", 0, 0.5468, 0.25], ["Fe", "4c", 0.25, 0.25, 0], ["P", "8f", 0.0044, 0.2227, 0.4752], ["P", "8f", 0.1886, 0.0076, 0.6947], ["O", "8f", 0.03, 0.3592, 0.4106], ["O", "8f", 0.0553, 0.2462, 0.927], ["O", "8f", 0.0746, 0.1049, 0.1563], ["O", "8f", 0.1326, 0.1339, 0.5651], ["O", "8f", 0.2149, 0.4229, 0.8273], ["O", "8f", 0.2258, 0.0788, 0.8419]]}}, "values": {"formation_energy_eV_per_atom": -2.559, "energy_above_hull_meV_per_atom": 0, "band_gap_eV": 3.79, "gap_is_direct": true, "least_direct_gap_eV": 3.79, "density_g_per_cm3": 2.92, "volume_Å3_per_atom": 13.02, "magnetic_order": "antiferromagnetic", "kind_of_order_is_decided_in_this_method": true, "net_moment_μB_per_formula_unit": 0.0, "dimensions_of_bonding": 3, "is_polar": false, "nearest_neighbours_Å": {"P–O": 1.47, "Fe–O": 2.04, "Ca–O": 2.24}, "neighbours": {"Ca": "6 O (2 at 2.24, 2 at 2.34 and 2 at 2.40 Å) [CaO₆ octahedron, angles 79 to 98°]", "Fe": "6 O (2 at 2.04, 2 at 2.18 and 2 at 2.19 Å) [FeO₆ octahedron]", "P1 and P2": "4 O at 1.47 to 1.61 Å", "O1": "1 P at 1.47 Å and 1 Ca at 2.24 Å", "O2 and O5": "1 P at 1.50 to 1.51 Å, 1 Fe at 2.18 to 2.19 Å and 1 Ca at 2.34 to 2.40 Å", "O3 and O4": "2 P at 1.59 to 1.61 Å (131 to 139° apart)", "O6": "1 P at 1.48 Å and 1 Fe at 2.04 Å (P–O–Fe 163°)"}, "shortest_distances_of_other_pairs_Å": {"Ca–Fe": 3.36}, "lowest_mixture_of_other_formulas": [{"formula": "CaP2O6", "space_group": "Cc", "share_of_atoms": 0.5, "formation_energy_eV_per_atom": -2.82}, {"formula": "FeP2O6", "space_group": "C2/c", "share_of_atoms": 0.5, "formation_energy_eV_per_atom": -2.291, "structure_is_from": "the Materials Project"}], "energy_above_that_mixture_meV_per_atom": -3}, "notes_on_the_results": {"notes": ["DFT reaches this structure both by itself and after a learned potential has taken the relaxation's first steps. No distortion of lower symmetry was looked for, except any that an order of spins or orbitals brings, so the crystal may be unstable against one.", "Through its 6 O, Ca shares edges with 2 Fe, and corners with 6 P. Through its 6 O, Fe shares edges with 2 Ca, and corners with 6 P. Through its 4 O, P1 shares corners with 2 Ca, 1 Fe and 2 P (P–O–P 131 to 139°). Through its 4 O, P2 shares corners with 1 Ca, 2 Fe and 2 P (P–O–P 131 to 139°).", "Occupations of the d shells' natural orbitals, out of 1 for each spin, with U = 2.5 eV on Fe: Fe, majority 1.00 × 3, 0.99 × 2 and minority 0.99, 0.10, 0.07, 0.03 × 2.", "The electrons with a U may settle in several states, and this is the lowest that a search found in this cell.", "The band gap is direct, at the zone-boundary point k = (1, 0, 0). Here k is in the reciprocal axes of the conventional cell."]}, "run_times": {"relaxation_and_ground_state": ["The learned potential PET-OMat, first guess at the structure, which DFT may not use (36 atoms): 19 s on 4 vCPUs (AMD EPYC).", "r²SCAN+U single point, 19 runs (spin-polarised): from 11 s (36 atoms, 18 k-points, light settings) to 79 s (36 atoms, 84 k-points) on 16 vCPUs (AMD EPYC), summing to 7.3 min.", "r²SCAN+U single point (36 atoms, 18 k-points, light settings): 16 s on 4 vCPUs (AMD EPYC).", "r²SCAN+U search for the lowest filling of the orbitals, 2 runs (36 atoms, 9 k-points, spin-polarised, light settings): 83 to 92 s each on 4 vCPUs (AMD EPYC).", "r²SCAN+U search for the lowest filling of the orbitals (36 atoms, 9 k-points, spin-polarised, light settings): 21 s on 16 vCPUs (AMD EPYC).", "r²SCAN+U relaxation, 2 runs (36 atoms, spin-polarised, 8 steps): 26 s (16 k-points) and 52 s (18 k-points) on 16 vCPUs (AMD EPYC).", "r²SCAN+U single point with band energies, 2 runs (36 atoms, 84 k-points, spin-polarised): 39 s (bands at 8 k-points) and 1.8 min (bands at 111 k-points) on 16 vCPUs (AMD EPYC).", "Together these used 3.3 vCPU-hours."]}}